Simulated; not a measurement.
{"formula": "CuNb4C2S4", "space_group": "P3m1", "property": "one free layer's structure and bands, and the energy to peel it off the crystal", "method": {"name": "r²SCAN+rVV10", "program": "dft", "known_error": "In our tests its exfoliation energies lay within the wide scatter of measurements for three crystals and 35% under the one measurement for a fourth, and of gapless layers only graphene has been compared, whose work function it put 0.3 eV too low."}, "notes": ["The layer is polar, so its work functions are for its lower face and then its upper one, by the heights in its structure.", "The layer's values leave out spin–orbit coupling.", "The shortest contact between the crystal's layers is S–S.", "The layer was relaxed with about 14 Å of vacuum between its images, keeping its symmetry, and wasn't tested for distortions or unstable vibrations. Its cell is converged to about 0.3% by its stress, with any steps made between relaxations in fixed cells.", "The space group and the ground state are the bulk crystal's, as are the sizes of the errors in the later notes, though their warnings about the method hold for the layer too."], "caution": "Some of these results are doubtful; see the notes after them.", "structure": {"free_layer": {"layer_group_in_its_standard_setting": "p3m1", "cell": {"a": 3.312, "b": 3.312, "gamma": 120.0}, "columns": ["element", "x", "y", "height_Å"], "atoms": [["Cu", 0.3333, 0.6667, 0.415], ["Nb", 0.3333, 0.6667, -5.72], ["Nb", 0.0, 0.0, -3.389], ["Nb", 0.3333, 0.6667, 3.426], ["Nb", 0.0, 0.0, 5.728], ["C", 0.6667, 0.3333, -4.541], ["C", 0.6667, 0.3333, 4.548], ["S", 0.0, 0.0, -7.323], ["S", 0.3333, 0.6667, -1.754], ["S", 0.0, 0.0, 1.682], ["S", 0.3333, 0.6667, 7.323]], "relaxed_in": "r²SCAN+rVV10"}, "bulk_crystal": {"cell": {"a": 3.312, "c": 17.659}, "sites": [["Cu", "1a", 0, 0, 0], ["Nb", "1a", 0, 0, 0.1705], ["Nb", "1a", 0, 0, 0.6527], ["Nb", "1b", "1/3", "2/3", 0.3008], ["Nb", "1b", "1/3", "2/3", 0.7846], ["C", "1c", "2/3", "1/3", 0.234], ["C", "1c", "2/3", "1/3", 0.7194], ["S", "1a", 0, 0, 0.3912], ["S", "1a", 0, 0, 0.8773], ["S", "1b", "1/3", "2/3", 0.0718], ["S", "1b", "1/3", "2/3", 0.562]], "relaxed_in": "r²SCAN+rVV10", "starting_structure": "a calculated one from the Materials Project"}}, "values": {"exfoliation_energy_meV_per_Å2": 25.9, "exfoliation_energy_meV_per_atom": 22, "exfoliation_energy_from_a_better_stacking_meV_per_Å2": 26.2, "layer_band_gap_eV": 0.0, "layer_states_at_fermi_level_per_eV_per_atom": 0.29, "layer_work_function_eV": [5.9, 5.89], "layer_step_in_vacuum_level_eV": 0.01, "layer_magnetic_order": "none", "layer_thickness_between_outermost_nuclei_Å": 14.65, "layer_strain_when_freed_percent": 0.0, "layer_spacing_in_the_crystal_Å": 17.66, "shortest_contact_between_layers_Å": 3.57}, "ground_state": {"method": "r²SCAN+rVV10", "program": "dft", "energy_above_hull_meV_per_atom": 35, "magnetic_order": "none"}, "notes_on_the_results": {"notes": ["By an estimate from runs of rigid layers, the crystal would gain 0.3 meV/Å² by sliding its layers to another stacking."]}, "run_times": {"this_property": ["r²SCAN+rVV10 single point, 7 runs (11 atoms): from 12 s to 44 s (both of those: 1,156 k-points) on 16 vCPUs (AMD EPYC), summing to 2.6 min.", "r²SCAN+rVV10 single point, 2 runs (11 atoms, 289 k-points, cell with vacuum): 21 to 24 s each on 4 vCPUs (AMD EPYC).", "r²SCAN+rVV10 relaxation in a fixed cell, 2 runs (11 atoms, 289 k-points, cell with vacuum): 12 s (3 steps) and 12 s (5 steps) on 16 vCPUs (AMD EPYC).", "r²SCAN+rVV10 single point with band energies (11 atoms, 289 k-points, bands at 107 k-points, cell with vacuum): 16 s on 16 vCPUs (AMD EPYC).", "Together these used 56 vCPU-minutes."]}}